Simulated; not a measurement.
{"series": "recombinative desorption, as the cover of the other sites changes (reaction: H* + H* → H₂(g); crystal: Si; face: (001)-2×1 with rebonded SB steps; at two neighbouring rebonded atoms at a step's foot (Ge–H and Ge–H))", "what_changes": "the cover of the other sites", "about": "These values are gathered from the members' own records, and the series may have further members that aren't given here. A pair of members is compared in the methods that have both. The methods disagree on it if two put it in opposite orders, each by more than any stated margin, and it's otherwise too close to tell if one is within that margin. Signs are counted likewise. A percentage is null where the mean size is within the margin. Agreement between methods doesn't show that they're right.", "quantities": [{"quantity": "the barrier from the lowest earlier minimum on the surface to the saddle, in eV", "methods_and_checks": ["Plane-wave PAW DFT on slabs in the DFT code, with no zero-point terms. A learned potential proposed the structures, r²SCAN+rVV10 converged them, and any other method is a single point on those. This sort of step missed our check against measurements. Against 6 measured barriers to the desorption of H₂ from Si, Ge and diamond, and of HCl and HBr from Ge, with zero-point terms added and the lowest of our mechanisms for each, r²SCAN+rVV10 was off by 0.33 eV on average (15% of their mean size), and too high in 4. On the same structures the error was 0.34 eV (15%) in HSE06-D3(BJ), 0.43 eV (19%) in rev-vdW-DF2, 0.49 eV (21%) in RPBE. Of 8 differences over 0.3 eV between those cases, r²SCAN+rVV10 had the right sign in 8, and was off by 0.63 eV (39%) on average. Most of the references rest on desorption peaks with an assumed prefactor, and are uncertain by about 15%. The largest misses, on diamond, are each for one mechanism. RPBE has no dispersion term, so can put a state that dispersion binds, as it does a large adsorbed molecule, far too high. The methods' agreement is therefore also counted without it."], "members": [{"member": "Cl", "note": "Its own record lists a doubt.", "r²SCAN+rVV10": 1.67, "HSE06-D3(BJ)": 1.68, "rev-vdW-DF2": 1.32, "RPBE": 1.37}, {"member": "H", "r²SCAN+rVV10": 1.66, "HSE06-D3(BJ)": 1.68, "rev-vdW-DF2": 1.32, "RPBE": 1.36}, {"member": "none", "note": "Its own record lists a doubt.", "r²SCAN+rVV10": 1.54, "HSE06-D3(BJ)": 1.6, "rev-vdW-DF2": 1.3, "RPBE": 1.36}], "agreement": {"margin": 0.03, "all methods but RPBE": {"on_each_member's_sign": {"agree": 3, "disagree": 0}, "on_each_pair's_order": {"agree": 0, "disagree": 0, "too_close_to_tell": 3}}, "all methods": {"on_each_member's_sign": {"agree": 3, "disagree": 0}, "on_each_pair's_order": {"agree": 0, "disagree": 0, "too_close_to_tell": 3}}, "HSE06-D3(BJ) against r²SCAN+rVV10": {"on_each_member's_sign": {"agree": 3, "disagree": 0}, "on_each_pair's_order": {"agree": 2, "disagree": 0, "too_close_to_tell": 1}, "mean_difference": 0.03, "mean_absolute_difference_as_percent_of_the_mean_size": 1.8, "mean_absolute_difference_in_changes_between_members_as_percent_of_their_mean_size": 38.5}, "rev-vdW-DF2 against r²SCAN+rVV10": {"on_each_member's_sign": {"agree": 3, "disagree": 0}, "on_each_pair's_order": {"agree": 0, "disagree": 0, "too_close_to_tell": 3}, "mean_difference": -0.31, "mean_absolute_difference_as_percent_of_the_mean_size": 19.1, "mean_absolute_difference_in_changes_between_members_as_percent_of_their_mean_size": 84.6}, "RPBE against r²SCAN+rVV10": {"on_each_member's_sign": {"agree": 3, "disagree": 0}, "on_each_pair's_order": {"agree": 0, "disagree": 0, "too_close_to_tell": 3}, "mean_difference": -0.26, "mean_absolute_difference_as_percent_of_the_mean_size": 16.0, "mean_absolute_difference_in_changes_between_members_as_percent_of_their_mean_size": 92.3}}}, {"quantity": "the largest rise on the whole way from the reactants to the products, any desorption included, in eV", "methods_and_checks": ["Plane-wave PAW DFT on slabs in the DFT code, with no zero-point terms. A learned potential proposed the structures, r²SCAN+rVV10 converged them, and any other method is a single point on those. This sort of step missed our check against measurements. Against 6 measured barriers to the desorption of H₂ from Si, Ge and diamond, and of HCl and HBr from Ge, with zero-point terms added and the lowest of our mechanisms for each, r²SCAN+rVV10 was off by 0.33 eV on average (15% of their mean size), and too high in 4. On the same structures the error was 0.34 eV (15%) in HSE06-D3(BJ), 0.43 eV (19%) in rev-vdW-DF2, 0.49 eV (21%) in RPBE. Of 8 differences over 0.3 eV between those cases, r²SCAN+rVV10 had the right sign in 8, and was off by 0.63 eV (39%) on average. Most of the references rest on desorption peaks with an assumed prefactor, and are uncertain by about 15%. The largest misses, on diamond, are each for one mechanism. RPBE has no dispersion term, so can put a state that dispersion binds, as it does a large adsorbed molecule, far too high. The methods' agreement is therefore also counted without it."], "members": [{"member": "Cl", "note": "Its own record lists a doubt.", "r²SCAN+rVV10": 1.7, "HSE06-D3(BJ)": 1.74, "rev-vdW-DF2": 1.51, "RPBE": 1.38}, {"member": "H", "r²SCAN+rVV10": 1.69, "HSE06-D3(BJ)": 1.74, "rev-vdW-DF2": 1.5, "RPBE": 1.37}, {"member": "none", "note": "Its own record lists a doubt.", "r²SCAN+rVV10": 1.54, "HSE06-D3(BJ)": 1.6, "rev-vdW-DF2": 1.3, "RPBE": 1.36}], "agreement": {"margin": 0.03, "all methods but RPBE": {"on_each_member's_sign": {"agree": 3, "disagree": 0}, "on_each_pair's_order": {"agree": 2, "disagree": 0, "too_close_to_tell": 1}}, "all methods": {"on_each_member's_sign": {"agree": 3, "disagree": 0}, "on_each_pair's_order": {"agree": 0, "disagree": 0, "too_close_to_tell": 3}}, "HSE06-D3(BJ) against r²SCAN+rVV10": {"on_each_member's_sign": {"agree": 3, "disagree": 0}, "on_each_pair's_order": {"agree": 2, "disagree": 0, "too_close_to_tell": 1}, "mean_difference": 0.05, "mean_absolute_difference_as_percent_of_the_mean_size": 3.0, "mean_absolute_difference_in_changes_between_members_as_percent_of_their_mean_size": 12.5}, "rev-vdW-DF2 against r²SCAN+rVV10": {"on_each_member's_sign": {"agree": 3, "disagree": 0}, "on_each_pair's_order": {"agree": 2, "disagree": 0, "too_close_to_tell": 1}, "mean_difference": -0.207, "mean_absolute_difference_as_percent_of_the_mean_size": 12.6, "mean_absolute_difference_in_changes_between_members_as_percent_of_their_mean_size": 31.3}, "RPBE against r²SCAN+rVV10": {"on_each_member's_sign": {"agree": 3, "disagree": 0}, "on_each_pair's_order": {"agree": 0, "disagree": 0, "too_close_to_tell": 3}, "mean_difference": -0.273, "mean_absolute_difference_as_percent_of_the_mean_size": 16.6, "mean_absolute_difference_in_changes_between_members_as_percent_of_their_mean_size": 87.5}}}, {"quantity": "the reaction energy, in eV", "methods_and_checks": ["Plane-wave PAW DFT on slabs in the DFT code, with no zero-point terms. A learned potential proposed the structures, r²SCAN+rVV10 converged them, and any other method is a single point on those. This sort of step missed our check against measurements. Against 6 measured barriers to the desorption of H₂ from Si, Ge and diamond, and of HCl and HBr from Ge, with zero-point terms added and the lowest of our mechanisms for each, r²SCAN+rVV10 was off by 0.33 eV on average (15% of their mean size), and too high in 4. On the same structures the error was 0.34 eV (15%) in HSE06-D3(BJ), 0.43 eV (19%) in rev-vdW-DF2, 0.49 eV (21%) in RPBE. Of 8 differences over 0.3 eV between those cases, r²SCAN+rVV10 had the right sign in 8, and was off by 0.63 eV (39%) on average. Most of the references rest on desorption peaks with an assumed prefactor, and are uncertain by about 15%. The largest misses, on diamond, are each for one mechanism. RPBE has no dispersion term, so can put a state that dispersion binds, as it does a large adsorbed molecule, far too high. The methods' agreement is therefore also counted without it."], "members": [{"member": "Cl", "note": "Its own record lists a doubt.", "r²SCAN+rVV10": 1.7, "HSE06-D3(BJ)": 1.74, "rev-vdW-DF2": 1.51, "RPBE": 1.36}, {"member": "H", "r²SCAN+rVV10": 1.69, "HSE06-D3(BJ)": 1.74, "rev-vdW-DF2": 1.5, "RPBE": 1.35}, {"member": "none", "note": "Its own record lists a doubt.", "r²SCAN+rVV10": 1.46, "HSE06-D3(BJ)": 1.44, "rev-vdW-DF2": 1.08, "RPBE": 0.93}], "agreement": {"margin": 0.03, "all methods but RPBE": {"on_each_member's_sign": {"agree": 3, "disagree": 0}, "on_each_pair's_order": {"agree": 2, "disagree": 0, "too_close_to_tell": 1}}, "all methods": {"on_each_member's_sign": {"agree": 3, "disagree": 0}, "on_each_pair's_order": {"agree": 2, "disagree": 0, "too_close_to_tell": 1}}, "HSE06-D3(BJ) against r²SCAN+rVV10": {"on_each_member's_sign": {"agree": 3, "disagree": 0}, "on_each_pair's_order": {"agree": 2, "disagree": 0, "too_close_to_tell": 1}, "mean_difference": 0.0233, "mean_absolute_difference_as_percent_of_the_mean_size": 2.3, "mean_absolute_difference_in_changes_between_members_as_percent_of_their_mean_size": 29.2}, "rev-vdW-DF2 against r²SCAN+rVV10": {"on_each_member's_sign": {"agree": 3, "disagree": 0}, "on_each_pair's_order": {"agree": 2, "disagree": 0, "too_close_to_tell": 1}, "mean_difference": -0.253, "mean_absolute_difference_as_percent_of_the_mean_size": 15.7, "mean_absolute_difference_in_changes_between_members_as_percent_of_their_mean_size": 79.2}, "RPBE against r²SCAN+rVV10": {"on_each_member's_sign": {"agree": 3, "disagree": 0}, "on_each_pair's_order": {"agree": 2, "disagree": 0, "too_close_to_tell": 1}, "mean_difference": -0.403, "mean_absolute_difference_as_percent_of_the_mean_size": 24.9, "mean_absolute_difference_in_changes_between_members_as_percent_of_their_mean_size": 79.2}}}]}